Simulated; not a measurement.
{"material": "amorphous Ge₅Te₆₄Se₃₁", "nominal_atomic_percent": {"Ge": 5.0, "Se": 31.0, "Te": 64.0}, "how_its_cells_were_made": "A learned potential (a NEP) cooled 6 melts of about 100 atoms (starting temperature 1200 K) at 0.7 K/ps, under 0.3 GPa, and another, PET-MAD, annealed them. VASP, in r²SCAN+rVV10 without spin, then relaxed each glass's atoms and volume at 0 K. The melts were cooled under a load, which was chosen to bring six trial glasses near their measured densities. So fast a quench leaves more disorder than a real glass has, and the composition may really crystallise or unmix.", "cell": "Number 3 of 6. One cell's values scatter about the glass's.", "atoms_in_the_cell": {"Ge": 5, "Se": 31, "Te": 64}, "structure": {"method": "A learned potential's quench, last relaxed in r²SCAN+rVV10 by our DFT code.", "cubic_cell_side_angstrom": 15.057, "positions_angstrom": {"Ge": [[0.37, 4.23, 5.8], [10.37, 14.41, 3.02], [0.46, 3.85, 10.47], [0.58, 0.86, 9.5], [7.21, 10.79, 6.02]], "Se": [[11.86, 14.56, 11.06], [8.81, 9.09, 5.44], [0.85, 0.28, 7.21], [13.74, 7.36, 1.45], [1.88, 9.48, 14.18], [6.69, 5.11, 10.3], [1.07, 6.02, 4.35], [10.87, 10.9, 9.83], [2.41, 9.69, 10.87], [7.2, 12.64, 4.65], [0.53, 13.17, 14.71], [5.41, 5.24, 2.37], [2.23, 2.25, 10.55], [14.51, 4.56, 12.54], [12.22, 14.64, 6.31], [9.35, 12.79, 1.49], [3.77, 14.66, 13.24], [14.48, 2.59, 4.43], [0.41, 10.62, 4.44], [5.01, 9.9, 5.85], [1.02, 5.81, 9.24], [2.29, 3.25, 6.88], [3.0, 3.04, 14.14], [0.45, 13.94, 10.85], [9.66, 4.86, 6.46], [13.87, 2.49, 9.41], [9.4, 1.49, 2.83], [0.06, 12.34, 9.14], [12.2, 7.83, 4.94], [5.34, 11.06, 0.35], [3.19, 10.38, 8.77]], "Te": [[0.79, 10.19, 1.86], [9.81, 14.79, 9.46], [7.78, 8.54, 3.19], [5.44, 14.16, 7.31], [9.82, 7.09, 9.37], [0.43, 6.91, 12.89], [9.9, 5.04, 1.54], [13.12, 10.68, 11.17], [2.24, 8.48, 7.29], [11.05, 12.32, 13.05], [7.97, 9.02, 12.24], [1.98, 13.02, 7.6], [13.34, 5.23, 7.06], [1.15, 3.91, 0.8], [10.62, 1.3, 14.74], [4.78, 11.01, 3.38], [6.68, 0.72, 3.14], [4.76, 2.1, 0.77], [7.88, 0.5, 7.02], [11.82, 3.62, 5.35], [5.24, 12.34, 10.83], [13.02, 11.57, 4.68], [2.52, 0.75, 2.02], [8.0, 4.62, 4.61], [7.67, 11.11, 8.59], [3.07, 12.23, 12.55], [5.12, 8.92, 11.73], [7.81, 6.26, 0.23], [6.44, 8.72, 9.02], [8.36, 12.59, 12.23], [11.51, 8.24, 2.67], [8.24, 9.83, 14.91], [14.71, 9.25, 7.19], [4.33, 8.9, 14.69], [11.82, 5.62, 14.65], [12.02, 6.22, 10.9], [2.07, 12.83, 1.77], [14.23, 8.49, 9.92], [11.69, 1.87, 12.24], [1.43, 0.38, 13.94], [5.51, 7.21, 4.14], [6.08, 2.56, 5.3], [12.17, 11.07, 2.14], [10.17, 13.3, 5.41], [3.91, 4.01, 4.04], [3.97, 5.17, 7.02], [11.06, 9.13, 8.02], [7.8, 0.07, 13.3], [3.6, 5.79, 9.76], [5.11, 14.98, 9.94], [10.17, 4.82, 12.46], [12.86, 1.92, 1.2], [3.15, 8.75, 2.99], [7.1, 3.69, 14.21], [5.21, 4.37, 12.29], [1.86, 6.47, 0.23], [14.12, 5.19, 2.86], [10.95, 9.64, 14.16], [9.05, 2.31, 10.66], [6.93, 2.81, 8.77], [7.17, 13.88, 0.73], [11.02, 1.53, 7.41], [12.96, 14.51, 2.49], [3.97, 15.02, 4.32]]}}, "density": {"method": "The volume that VASP's r²SCAN+rVV10 gave after the learned potential's quench.", "known_error": "It was about 4% under the measured density in 32 chalcogenide glasses and films.", "g_per_cm3": 5.34}, "thermal_conductivity": {"method": "Calculated by the harmonic theory of Allen and Feldman, in r²SCAN+rVV10 without spin, by our plane-wave PAW DFT code. That relaxed the cell's atoms again at its volume, to 0.003 eV/Å, and found its force constants by perturbation theory, at 300 eV and Γ. They were interpolated to 4×4×4 wavevectors. The long-ranged forces of the Born charges are left out in this cell, where the filled and empty levels at that k-point, which may be a defect's, lie within 0.5 eV, and the levels there are smeared by 0.05 eV. A mode's diffusivity sums its couplings to the others by the heat flux, and we gave that sum's delta function a Gaussian's standard deviation of 0.28 meV, which is four spacings of the lower half of the modes. The modes have Bose–Einstein statistics, and the structure is frozen at every temperature. Anharmonicity, the long free paths of sound waves, any electrons' heat and a film's interfaces are left out.", "known_error": "It usually reads low, and it failed its check on changes. For about 35 chalcogenide glasses and films at room temperature, it gave a median of about 0.75 of the measured value, and 0.6 to 1.15 for eight in ten. Most bulk selenides read about 0.7, as did Ge₂Sb₂Te₅, the best-measured film, while one laboratory's films and two Te-rich glasses mostly read high. It followed the changes among bulk Ge–Ga–Se glasses, but among like tellurides it did worse than assuming none. Other temperatures are unchecked, and many such glasses soften or crystallise below 600 K.", "at_300_k_w_per_m_k": 0.138, "along_x_y_and_z_at_300_k_w_per_m_k": [0.125, 0.136, 0.154], "by_temperature_w_per_m_k": {"100 K": 0.131, "150 K": 0.135, "200 K": 0.137, "250 K": 0.138, "300 K": 0.138, "400 K": 0.139, "500 K": 0.139, "600 K": 0.139}}, "run_times": ["r²SCAN+rVV10 relaxation, perturbation theory and Allen–Feldman sums in our DFT code (100 atoms): 3,687 s on 16 vCPUs (AMD EPYC)."]}